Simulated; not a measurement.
{"formula": "Sr2RuO4", "space_group": "I4/mmm", "property": "relaxed structure and ground state", "method": {"name": "vdW-DF3-opt2", "program": "VASP 6.6.1", "in_general": "The crystal is relaxed with density functional theory in VASP, a plane-wave PAW code, using vdW-DF3-opt2, a nonlocal van der Waals functional, with spin. DFT starts from a learned potential's guess (PET-MAD or PET-OMat) where that lies near the starting structure, and from the starting structure too where the guess goes far. A few collinear magnetic orders are tried wherever a moment survives, and the relaxation keeps the starting symmetry unless such an order lowers it. All this is at 0 K, for perfectly ordered crystals, without zero-point energy, spin–orbit coupling or a Hubbard U. VASP gives the energies, forces and stresses, and our own optimiser moves the atoms and the cell, with the stress corrected for the finite cutoff.", "caveats": ["The ground state's runs didn't search the filling of the open d or f shell, so a state of lower energy, perhaps with a gap, may have been missed."]}, "values": {"volume_Å3_per_atom": 13.55, "density_g_per_cm3": 5.96, "formation_energy_eV_per_atom": -2.34, "band_gap_eV": 0.0, "magnetic_order": "antiferromagnetic", "net_spin_moment_μB_per_formula_unit": 0.0, "largest_atomic_spin_moment_μB": 0.46}, "structure": {"cell": {"a": 3.853, "c": 12.777}, "sites": [["Sr", "4e", 0, 0, 0.3525], ["Ru", "2a", 0, 0, 0], ["O", "4c", 0, 0.5, 0], ["O", "4e", 0, 0, 0.1629]], "relaxed_in": "vdW-DF3-opt2", "starting_structure": "a measured one from the Crystallography Open Database", "before_relaxation": {"space_group": "I4/mmm", "cell": {"a": 3.871, "c": 12.702}, "sites": [["Sr", "4e", 0, 0, 0.3538], ["Ru", "2a", 0, 0, 0], ["O", "4c", 0, 0.5, 0], ["O", "4e", 0, 0, 0.163]]}}, "measured": ["Measured at an unlisted temperature: a = 3.871 Å and c = 12.702 Å (Miwa et al., Journal of the European Ceramic Society, 2007; COD 1542588). The relaxed volume is 0.3% smaller. In the measured cell, the relaxed fractional coordinates put every atom within 0.02 Å of its measured place."], "notes_on_the_results": {"notes": ["Relaxed Sr₂RuO₄: space group I4/mmm, 7 atoms in the primitive cell, 13.55 Å³ per atom, 5.96 g/cm³", "Neighbours: Sr has 9 O (1 at 2.42, 4 at 2.69 and 4 at 2.73 Å). Ru has 6 O (4 at 1.93 and 2 at 2.08 Å) [RuO₆ octahedron]. O1 has 2 Ru at 1.93 Å (180° apart) and 4 Sr at 2.69 Å. O2 has 1 Ru at 2.08 Å and 5 Sr (1 at 2.42 and 4 at 2.73 Å). The shortest Sr–Ru distance is 3.31 Å, Sr–Sr 3.77 Å and Ru–Ru 3.85 Å.", "Formation energy: −2.340 eV per atom, from fcc Sr (space group Fm-3m), hcp Ru (space group P6_3/mmc) and O₂ molecules.", "Magnetism: undecided, since the lowest states are too close to rank with confidence. The results here are for one of them, which is antiferromagnetic, with no net moment. Spins are opposed in half of the Ru–Ru pairs at 3.85 Å and in half at 5.45 Å. The pairs that O bridges at over 140° are Ru–O–Ru at 3.85 Å (180°), half opposed. The moments within atomic spheres, whose radii are about 0.4 of each atom's shortest bond and so grow with it, are Ru ±0.46; O1 ±0.12 and 0.00 μB.", "This is the lowest state found from six collinear starts. On the structure relaxed from parallel spins, rougher runs with fewer k-points give the states these energies in meV per Ru, by the share of Ru–Ru pairs that are opposed: this order (half at 3.85 Å and 3/4 at 6.94 Å), −6.3; parallel (0.1 μB on Ru), 0; no moments, +1.0; none at 3.85 Å and all at 6.94 Å (0.3 μB on Ru), +14.6. With each relaxed and with the full k-points, this state lies 6.9 meV per Ru below parallel spins.", "Band gap (vdW-DF3-opt2): none, so it is a metal. The density of states at the Fermi level, averaged over about 0.1 eV, is 0.46 per eV per atom."]}, "run_times": {"this_calculation": ["VASP, vdW-DF3-opt2 single point, 13 runs: from 24 s (7 atoms, 75 k-points, spin-polarised, light settings) to 14 min (14 atoms, 100 k-points, spin-polarised, light settings) on 16 vCPUs, summing to 28 min.", "VASP, vdW-DF3-opt2 single point, 4 runs (28 atoms, spin-polarised): from 6.2 min (72 k-points, light settings) to 12 min (144 k-points) on 32 vCPUs, summing to 37 min.", "The learned potential PET-OMat, finite-difference Hessian to precondition DFT's relaxation, 6 runs: from 8 s to 11 s (both of those: 7 atoms) on 4 vCPUs (AMD EPYC), summing to 59 s.", "VASP, vdW-DF3-opt2 relaxation, 5 runs (7 atoms, 3 steps): from 1.9 min (576 k-points) to 5.9 min (576 k-points, spin-polarised) on 16 vCPUs, summing to 22 min.", "VASP, vdW-DF3-opt2 relaxation (28 atoms, 72 k-points, spin-polarised, 4 steps): 25 min on 32 vCPUs (AMD EPYC).", "VASP, vdW-DF3-opt2 single point with band energies (28 atoms, 144 k-points, bands at 73 k-points, spin-polarised): 19 min on 32 vCPUs (AMD EPYC).", "Together these used 57 vCPU-hours."]}}